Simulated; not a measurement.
{"formula": "SiC", "crystal": "4H-SiC", "space_group": "P6_3mc", "property": "how much a point defect lowers the lattice thermal conductivity", "of": {"defect": "W on C's site", "site": "2b (0.3333, 0.6667, 0.4381)", "charge": 3, "unpaired_electrons": 1, "guest's_distance_from_that_site_in_r²SCAN_Å": 1.59, "masses_amu": {"W": 183.8, "C": 12.0}, "1e20_per_cm3_as_percent_of_the_atoms": 0.1}, "series": ["Defects on C's site in 4H-SiC, at a charge of +3, as scatterers of heat", "W on C's site in 4H-SiC, at each charge, as a scatterer of heat", "W on C's site in different crystals, at a charge of +3, as a scatterer of heat"], "method": {"programs": "VASP 6.6.1 for the forces, phono3py 4.13 for three-phonon scattering and the Boltzmann equation, FourPhonon 1.3 for four-phonon scattering, and our own scripts for the sum over the three lowest branches, isotope scattering (by Tamura's formula), relaxations, force constants and T-matrix", "steps": ["The defect's spin and starting structure were taken from a separate search of ours in VASP, among several structures. By that search's energies in r²SCAN, set against HSE06's band edges, this is its stable charge for Fermi levels from 0 to 0.75 eV above the valence-band top, in a gap of 3.14 eV.", "It was relaxed in r²SCAN in supercells of 72 and 256 sites, and from r²SCAN's structure in HSE06 and in PBEsol in 72, each at that method's own lattice constants, in a uniform background charge, with its spin held. Since one k-point can distort a defect in the small supercell, r²SCAN relaxed it there with 3 symmetric ones, and the force that one alone then leaves was taken out of the other two methods' relaxations. Its distances and stretching constants are given for the large supercell in r²SCAN, and for the small one in the other two. ", "In each of those, force constants were calculated for the guest and its first neighbours, and for any far-moved or spin-bearing atoms and their neighbours, by moves of ±0.02 Å, with symmetry used for equivalent atoms. In r²SCAN's small supercell that was done for the nearest 21 atoms, out to about the second neighbours, and every method takes the outer ones' part from there. HSE06 and PBEsol take the change from the small supercell to the large one from r²SCAN. Further out, to about 8 Å, the change in the force constants comes from the defect's strain and the pure crystal's third-order constants.", "Each phonon's rate of scattering is the T-matrix's, which holds to all orders for one defect in an endless crystal (after Mingo and others, 2010). It's averaged over the defect's orientations, multiplied by the concentration, and added to the phonon's other rates. A rate that is given for a frequency is a weighted mean over the phonons within about 12% of it, each scaled to it as the fourth power (or within about 20% and as the square, for the pure crystal's). So near a sharp resonance it can be far from the rate at that very frequency. Mass and bonds interfere, so their separate parts don't add up to the whole. A resonance here is a frequency at which one scattering channel's phase shift rises through an odd multiple of π/2, where that channel scatters as strongly as it can. It may be sharp or very broad, and is counted only if the shift goes on by at least 0.1π before it falls back. The shifts are found with the crystal's spectrum smoothed over about 0.2% of its highest frequency, so a resonance that needs a sharper feature of that spectrum, such as a flat band's edge, isn't counted. In 200 tests on coarser grids of frequencies and wavevectors, 96% gave the same result within 3%. In the others the lowest resonance moved by up to 60%, or was found on only one grid.", "The pure crystal was relaxed in each method, at 0 K and with no thermal expansion. HSE06's was relaxed in r²SCAN with the hybrid's change in the forces and stress added, as found in a supercell of 72 atoms.", "Its harmonic force constants come from moving each atom by ±0.02 Å, in r²SCAN in a supercell of 256 atoms. HSE06's and PBEsol's are those, plus the method's own difference from r²SCAN in 72 atoms. Each supercell has one k-point, away from Γ, and a cutoff of 420 eV. The dipoles' long-range part has VASP's Born charges in PBEsol, and the electronic permittivity in r²SCAN from our DFT code. It's multiplied by 1.02 in HSE06 and 0.92 in PBEsol, as fitted to their distant force constants.", "Its third- and fourth-order constants were fitted to the forces in small, randomly shaken supercells, in r²SCAN and in PBEsol. HSE06 has no fit of its own. It takes r²SCAN's, with the third order multiplied by 1.03, the ratio of the two methods' cubic forces in one shaken supercell.", "The conductivity is the lattice's alone, with three-phonon, four-phonon and natural isotope scattering, and is a mean over directions unless one is named. Relaxation times were summed over a mesh of 3,703 wavevectors, except in the three lowest branches, which our own script summed over 6,000 distinct ones that crowd towards Γ. There the three- and four-phonon rates are interpolated, with the three-phonon ones near Γ calculated on meshes two and four times as fine. For longer waves than were calculated, both are taken to fall as the square of the frequency. What the full solution of the Boltzmann equation adds to the relaxation times' result was taken from a mesh of 1,125 wavevectors, and the tunnelling between branches was added."], "known_error": "This method missed our pass mark against measurements at 300 K. For 11 impurities that give few free carriers, r²SCAN's added thermal resistivity is typically off by a factor of 1.6, either way, where the mark was 1.5. The worst three are off by 2.5 to 3, and the conductivity itself typically by 22%. Of 21 pairs of their samples that differ clearly, 15 are in the right order. A twelfth impurity gave no result. It's much worse for dopants that give free carriers. For five in Si, 3C-SiC and GaN, the measured added resistivity is typically four times r²SCAN's, and can be far more, probably because the carriers' own scattering is left out. So these values aren't those of a crystal with that many free carriers. The change in the force constants is cut off beyond the nearest atoms, in every method alike. Against r²SCAN's own forces for a frozen sound wave, on ten dopants, that put the bonds' part of the scattering off by about 10% in the middle of the acoustic band, and by a typical factor of 1.5 (2.7 at worst) at the lowest frequencies tested, either way. Against published calculations of 12 defects, r²SCAN's added resistivity is within 40% for nine. For three shallow dopants it's about two to four times smaller than theirs, which we haven't explained."}, "results": {"r²SCAN": {"mean_conductivity_at_300_K_without_free_carriers_W_per_m_K": {"pure": 412, "1e17 per cm³": 405, "1e18 per cm³": 361, "1e19 per cm³": 224, "1e20 per cm³": 79.4, "1e21 per cm³": 21.8}, "defects_per_cm3_that_lower_it_by": {"a tenth": 7.6e+17, "half": 1.3e+19}, "with_1e20_defects_per_cm3": {"fall_at_300_K_percent": 81, "added_thermal_resistivity_at_300_K_m_K_per_kW": 10, "conductivity_at_300_K_with_part_of_the_scattering_W_per_m_K": {"the change of mass alone": 124, "the change of the bonds alone": 140}, "other_conductivities_W_per_m_K": {"across c, at 300 K": {"pure": 438, "with_defects": 81.2}, "along c, at 300 K": {"pure": 360, "with_defects": 75.7}, "at 200 K": {"pure": 898, "with_defects": 111}, "at 400 K": {"pure": 260, "with_defects": 66.2}, "at 600 K": {"pure": 150, "with_defects": 52.2}, "with boundaries that limit free paths to 20 nm, at 300 K": {"pure": 32.1, "with_defects": 19.4}, "with boundaries that limit free paths to 100 nm, at 300 K": {"pure": 93.8, "with_defects": 32.3}, "with boundaries that limit free paths to 1000 nm, at 300 K": {"pure": 233, "with_defects": 43.4}}, "below_which_half_of_the_heat_is_carried_by_relaxation_times_at_300_K": {"frequency_THz": {"pure": 5.1}, "free_path_nm": {"pure": 700}}, "mean_scattering_rates_of_phonons_at_300_K_per_ns": {"2 THz": {"by_the_defects": 9.4, "by_their_mass_alone": 4.3, "by_their_bonds_alone": 0.75, "in_the_pure_crystal": 1.9}, "3 THz": {"by_the_defects": 100, "by_their_mass_alone": 52, "by_their_bonds_alone": 5.8, "in_the_pure_crystal": 6.6}, "4 THz": {"by_the_defects": 250, "by_their_mass_alone": 700, "by_their_bonds_alone": 63, "in_the_pure_crystal": 6.6}, "6 THz": {"by_the_defects": 250, "by_their_mass_alone": 140, "by_their_bonds_alone": 78, "in_the_pure_crystal": 22}, "8 THz": {"by_the_defects": 240, "by_their_mass_alone": 64, "by_their_bonds_alone": 200, "in_the_pure_crystal": 30}, "12 THz": {"by_the_defects": 210, "by_their_mass_alone": 79, "by_their_bonds_alone": 220, "in_the_pure_crystal": 100}}}, "lowest_resonance": {"frequency_THz": 2.6}, "the_guest's_neighbours": [{"to": "2 C", "distance_Å": 2.17, "stretching_constant_eV_per_Å2": 11.2}, {"to": "1 Si", "distance_Å": 2.24, "stretching_constant_eV_per_Å2": 20.0}, {"to": "2 Si", "distance_Å": 2.36, "stretching_constant_eV_per_Å2": 12.7}, {"to": "2 C", "distance_Å": 2.4, "stretching_constant_eV_per_Å2": 3.3}, {"to": "2 Si", "distance_Å": 2.46, "stretching_constant_eV_per_Å2": 9.2}, {"to": "1 Si", "distance_Å": 3.5, "stretching_constant_eV_per_Å2": -2.2}], "C's_neighbours_in_the_pure_crystal": [{"to": "3 Si", "distance_Å": 1.88, "stretching_constant_eV_per_Å2": 10.3}, {"to": "1 Si", "distance_Å": 1.89, "stretching_constant_eV_per_Å2": 9.6}], "principal_stiffnesses_against_moving_that_atom_alone_eV_per_Å2": {"W": [22.6, 37.6, 39.0], "C in the pure crystal": [25.0, 25.5, 25.5]}}, "HSE06": {"mean_conductivity_at_300_K_without_free_carriers_W_per_m_K": {"pure": 454, "1e17 per cm³": 445, "1e18 per cm³": 392, "1e19 per cm³": 237, "1e20 per cm³": 82.3, "1e21 per cm³": 22.6}, "defects_per_cm3_that_lower_it_by": {"a tenth": 6.7e+17, "half": 1.1e+19}, "with_1e20_defects_per_cm3": {"fall_at_300_K_percent": 82, "added_thermal_resistivity_at_300_K_m_K_per_kW": 9.9, "conductivity_at_300_K_with_part_of_the_scattering_W_per_m_K": {"the change of mass alone": 129, "the change of the bonds alone": 145}, "other_conductivities_W_per_m_K": {"across c, at 300 K": {"pure": 482, "with_defects": 84.1}, "along c, at 300 K": {"pure": 396, "with_defects": 78.8}, "at 200 K": {"pure": 973, "with_defects": 114}, "at 400 K": {"pure": 287, "with_defects": 68.9}, "at 600 K": {"pure": 165, "with_defects": 54.6}, "with boundaries that limit free paths to 20 nm, at 300 K": {"pure": 33.0, "with_defects": 19.8}, "with boundaries that limit free paths to 100 nm, at 300 K": {"pure": 98.2, "with_defects": 33.1}, "with boundaries that limit free paths to 1000 nm, at 300 K": {"pure": 251, "with_defects": 44.5}}, "below_which_half_of_the_heat_is_carried_by_relaxation_times_at_300_K": {"frequency_THz": {"pure": 5.1}, "free_path_nm": {"pure": 820}}, "mean_scattering_rates_of_phonons_at_300_K_per_ns": {"2 THz": {"by_the_defects": 9.7, "by_their_mass_alone": 4.3, "by_their_bonds_alone": 0.77, "in_the_pure_crystal": 1.8}, "3 THz": {"by_the_defects": 87, "by_their_mass_alone": 52, "by_their_bonds_alone": 6.6, "in_the_pure_crystal": 6.0}, "4 THz": {"by_the_defects": 220, "by_their_mass_alone": 680, "by_their_bonds_alone": 110, "in_the_pure_crystal": 5.9}, "6 THz": {"by_the_defects": 280, "by_their_mass_alone": 140, "by_their_bonds_alone": 71, "in_the_pure_crystal": 20}, "8 THz": {"by_the_defects": 240, "by_their_mass_alone": 64, "by_their_bonds_alone": 200, "in_the_pure_crystal": 30}, "12 THz": {"by_the_defects": 210, "by_their_mass_alone": 79, "by_their_bonds_alone": 220, "in_the_pure_crystal": 91}}}, "lowest_resonance": {"frequency_THz": 2.6}, "the_guest's_neighbours": [{"to": "2 C", "distance_Å": 2.16, "stretching_constant_eV_per_Å2": 12.0}, {"to": "1 Si", "distance_Å": 2.23, "stretching_constant_eV_per_Å2": 20.5}, {"to": "2 Si", "distance_Å": 2.35, "stretching_constant_eV_per_Å2": 12.9}, {"to": "2 C", "distance_Å": 2.37, "stretching_constant_eV_per_Å2": 4.0}, {"to": "2 Si", "distance_Å": 2.44, "stretching_constant_eV_per_Å2": 10.0}, {"to": "1 Si", "distance_Å": 3.47, "stretching_constant_eV_per_Å2": -2.2}], "C's_neighbours_in_the_pure_crystal": [{"to": "3 Si", "distance_Å": 1.88, "stretching_constant_eV_per_Å2": 10.8}, {"to": "1 Si", "distance_Å": 1.89, "stretching_constant_eV_per_Å2": 10.1}], "principal_stiffnesses_against_moving_that_atom_alone_eV_per_Å2": {"W": [23.4, 39.5, 41.1], "C in the pure crystal": [25.8, 26.3, 26.3]}}, "PBEsol": {"mean_conductivity_at_300_K_without_free_carriers_W_per_m_K": {"pure": 415, "1e17 per cm³": 406, "1e18 per cm³": 356, "1e19 per cm³": 216, "1e20 per cm³": 76.0, "1e21 per cm³": 21.0}, "defects_per_cm3_that_lower_it_by": {"a tenth": 6.4e+17, "half": 1.1e+19}, "with_1e20_defects_per_cm3": {"fall_at_300_K_percent": 82, "added_thermal_resistivity_at_300_K_m_K_per_kW": 11, "conductivity_at_300_K_with_part_of_the_scattering_W_per_m_K": {"the change of mass alone": 119, "the change of the bonds alone": 129}, "other_conductivities_W_per_m_K": {"across c, at 300 K": {"pure": 440, "with_defects": 77.6}, "along c, at 300 K": {"pure": 363, "with_defects": 72.7}, "at 200 K": {"pure": 888, "with_defects": 105}, "at 400 K": {"pure": 262, "with_defects": 63.4}, "at 600 K": {"pure": 151, "with_defects": 50.0}, "with boundaries that limit free paths to 20 nm, at 300 K": {"pure": 31.6, "with_defects": 18.9}, "with boundaries that limit free paths to 100 nm, at 300 K": {"pure": 92.0, "with_defects": 31.3}, "with boundaries that limit free paths to 1000 nm, at 300 K": {"pure": 230, "with_defects": 41.7}}, "below_which_half_of_the_heat_is_carried_by_relaxation_times_at_300_K": {"frequency_THz": {"pure": 4.9}, "free_path_nm": {"pure": 850}}, "mean_scattering_rates_of_phonons_at_300_K_per_ns": {"2 THz": {"by_the_defects": 15, "by_their_mass_alone": 5.2, "by_their_bonds_alone": 1.0, "in_the_pure_crystal": 2.2}, "3 THz": {"by_the_defects": 66, "by_their_mass_alone": 73, "by_their_bonds_alone": 9.9, "in_the_pure_crystal": 6.0}, "4 THz": {"by_the_defects": 300, "by_their_mass_alone": 770, "by_their_bonds_alone": 180, "in_the_pure_crystal": 5.8}, "6 THz": {"by_the_defects": 250, "by_their_mass_alone": 110, "by_their_bonds_alone": 100, "in_the_pure_crystal": 23}, "8 THz": {"by_the_defects": 220, "by_their_mass_alone": 61, "by_their_bonds_alone": 200, "in_the_pure_crystal": 35}, "12 THz": {"by_the_defects": 220, "by_their_mass_alone": 88, "by_their_bonds_alone": 220, "in_the_pure_crystal": 100}}}, "lowest_resonance": {"frequency_THz": 2.5}, "the_guest's_neighbours": [{"to": "2 C", "distance_Å": 2.17, "stretching_constant_eV_per_Å2": 11.3}, {"to": "1 Si", "distance_Å": 2.25, "stretching_constant_eV_per_Å2": 18.8}, {"to": "2 Si", "distance_Å": 2.36, "stretching_constant_eV_per_Å2": 12.0}, {"to": "2 C", "distance_Å": 2.38, "stretching_constant_eV_per_Å2": 3.5}, {"to": "2 Si", "distance_Å": 2.44, "stretching_constant_eV_per_Å2": 9.8}, {"to": "1 Si", "distance_Å": 3.47, "stretching_constant_eV_per_Å2": -2.0}], "C's_neighbours_in_the_pure_crystal": [{"to": "3 Si", "distance_Å": 1.88, "stretching_constant_eV_per_Å2": 10.4}, {"to": "1 Si", "distance_Å": 1.9, "stretching_constant_eV_per_Å2": 9.7}], "principal_stiffnesses_against_moving_that_atom_alone_eV_per_Å2": {"W": [21.9, 37.0, 37.7], "C in the pure crystal": [23.9, 24.5, 24.5]}}}, "agreement": "At 300 K, 1e20 of these defects per cm³ lower the mean conductivity by 81% in r²SCAN, 82% in HSE06 and 82% in PBEsol. So the methods agree closely on the added resistivity, whose largest value is 1.08 times the smallest. Beside that of the C that it replaces, the guest's mean stiffness is 30% higher in r²SCAN, 33% higher in HSE06 and 33% higher in PBEsol. In every method the changes of mass and of the bonds scatter about equally. The lowest resonance is at 2.6 THz in r²SCAN, 2.6 THz in HSE06 and 2.5 THz in PBEsol.", "structure": {"host": {"cell_in_Å": {"r²SCAN": {"a": 3.076, "c": 10.071}, "HSE06": {"a": 3.069, "c": 10.048}, "PBEsol": {"a": 3.079, "c": 10.08}}, "sites_in_r²SCAN": [["Si", "2a", 0.0, 0.0, 0.0], ["Si", "2b", 0.3333, 0.6667, 0.25], ["C", "2a", 0.0, 0.0, 0.1874], ["C", "2b", 0.3333, 0.6667, 0.4381]], "starting_structure": "a calculated one from the Alexandria database"}, "the_guest's_place_in_r²SCAN_as_fractions_of_the_cell": [0.598, 0.195, 0.363], "nearby_atoms_in_r²SCAN_in_Å_from_the_guest_with_x_along_a_and_y_in_the_plane_of_a_and_b": [["W", 0.0, 0.0, 0.0], ["C", -1.56, 1.31, 0.75], ["C", 1.56, 1.31, 0.75], ["Si", 0.0, -1.66, -1.5], ["Si", -1.73, -0.51, 1.52], ["Si", 1.73, -0.51, 1.52], ["C", -1.55, -0.53, -1.76], ["C", 1.54, -0.53, -1.76], ["Si", -1.66, 1.33, -1.24], ["Si", 1.65, 1.33, -1.24], ["Si", 0.0, 2.25, 1.45], ["C", 0.0, 2.11, -1.75]]}, "notes": {"on all the methods": ["These values are for this defect alone, spread at random, with no clusters or precipitates. The higher concentrations may be far more than the crystal can dissolve.", "A charged defect comes with free carriers or with other defects that balance its charge, and their own scattering is left out, as is any heat that carriers conduct. For a shallow dopant, the free carriers can scatter more than the dopant does.", "The charge's pull on the ions is included only within the supercell. In 16 tests in r²SCAN, carrying it on to 11 Å by Coulomb's law typically raised the added resistivity by about 10% (from −4 to +21%), so it's probably a little low here, unless other charges screen that pull. The rates at the lowest frequencies typically rose by half, and at most nearly threefold, while some others fell. In 56 more tests it moved the lowest resonance by over 10% in about a tenth, and at most by a factor of two.", "Scattering by the defect's spin, or by its hopping between equivalent distortions, is left out.", "In r²SCAN the guest has moved 1.6 Å off the site of the C that it replaces, so it isn't a plain substitution, and is more like an interstitial beside a vacancy.", "Spin–orbit coupling is left out.", "In r²SCAN, the added resistivity at 1e20 per cm³ changes by 5.9% without the finest mesh of wavevectors, by relaxation times, and by 0.96% if the second neighbours' own force constants come from the strain alone.", "In the small supercell, one k-point leaves a force of up to 0.17 eV/Å in r²SCAN on the structure that was relaxed with several. So the defect feels its periodic images strongly there, and the other methods' differences from r²SCAN are less sure.", "The pure crystal's own force constants and scattering rates were calculated once beforehand, in 392 core-hours, which the runs below leave out.", "VASP prints its BRMIX warning once in a charged cell's first, rough run, since that starts from neutral atoms' density. That one is harmless."]}, "run_times": ["r²SCAN relaxation in VASP, 3 runs (72 to 256 atoms): 628 to 2,149 s each on 32 vCPUs (AMD EPYC).", "r²SCAN relaxation in VASP (72 atoms): 115 s on 16 vCPUs (AMD EPYC).", "r²SCAN force constants in VASP, 3 runs (72 atoms): 1,418 to 1,857 s each on 16 vCPUs (AMD EPYC).", "the change in the force constants, and the supercell's stability, 4 runs: 1 to 3 s each on 4 vCPUs (AMD EPYC).", "r²SCAN force constants in VASP, 7 runs (256 atoms): 2,881 to 6,868 s each on 32 vCPUs (AMD EPYC, Intel Xeon).", "the T-matrix, and the Boltzmann equation in phono3py, 3 runs: 260 to 389 s each on 16 vCPUs (AMD EPYC).", "the scattering's phase shifts, for any resonances, 3 runs: 63 to 88 s each on 16 vCPUs (AMD EPYC, Intel Xeon).", "HSE06 relaxation in VASP (72 atoms): 565 s on 16 vCPUs (AMD EPYC).", "HSE06 single point, with the orbitals' phases, in VASP (72 atoms): 338 s on 16 vCPUs (AMD EPYC).", "HSE06 force constants in VASP, 4 runs (72 atoms): 1,322 to 2,087 s each on 16 vCPUs (AMD EPYC, Intel Xeon).", "PBEsol relaxation in VASP (72 atoms): 156 s on 16 vCPUs (AMD EPYC).", "PBEsol force constants in VASP (72 atoms): 1,180 s on 16 vCPUs (AMD EPYC)."]}